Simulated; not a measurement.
{"formula": "Cr2IrC", "space_group": "R3m", "property": "altermagnetism and spin splitting", "method": {"name": "r²SCAN", "program": "dft", "known_error": "Its classing of a given order agreed with a second analysis for all 137 antiferromagnets in our tests, so it is as sure as the calculated order and structure."}, "notes": ["The values leave out spin–orbit coupling.", "The remaining notes are on the crystal's structure and ground state.", "r²SCAN puts the magnetic metals Cr, Fe and Co too low in energy beside many of their compounds, so one that has been made can seem unstable, most of all where that element is among its competing phases.", "r²SCAN can give a metal moments that are too large, or that the real one lacks, and can choose the wrong order."], "caution": "The crystal's structure or ground state is in some doubt; see the notes after the results.", "structure": {"cell": {"a": 2.774, "c": 19.538}, "sites": [["Cr", "3a", 0, 0, 0], ["Cr", "3a", 0, 0, 0.2169], ["Ir", "3a", 0, 0, 0.4434], ["C", "3a", 0, 0, 0.6056]], "relaxed_in": "r²SCAN", "starting_structure": "a calculated one from the Alexandria database"}, "values": {"is_altermagnet": false, "largest_spin_moment_within_a_sphere_μB": 1.63}, "ground_state": {"method": "r²SCAN", "program": "dft", "energy_above_hull_meV_per_atom": 57, "magnetic_order": "antiferromagnetic"}, "notes_on_the_results": {"notes": ["In the calculated order, spins are opposed in 2/3 of the Cr1–Cr1 pairs at 2.77 Å. An element's sites are numbered as they come in the structure. The real crystal's pattern can be another.", "It isn't an altermagnet, since a translation takes one spin's atoms to the other's, which makes the two spins' bands the same at every k-point. None of the orders that were searched is one.", "The remaining notes are on the crystal's structure and ground state.", "In its magnetic order, a distortion shifts atoms by up to 0.02 Å, which is averaged out in the structure that is given."]}}